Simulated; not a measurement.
{"formula": "Au5GeBi", "space_group": "P4/mmm", "property": "orbital make-up of the electronic states", "method": {"name": "r²SCAN, with Löwdin's projections of the states", "program": "our DFT code", "known_error": "In our tests on 61 crystals, our DFT code and VASP agreed within 0.05 eV on a centre and 1 point on a share nine times in ten, but another choice of orbitals often changes a share by 10 to 60% of itself, and typically moves a centre by 0.1 eV, or by 0.3 for an early metal's d and 0.7 for a metal's p."}, "notes": ["Our DFT code projects the states on free atoms' orbitals, made orthogonal by Löwdin's method, and our own script averages over energy, so counts and shares are approximate.", "A shell's centre is the mean energy of the middle 80% of its filled states, over all its element's atoms, and its marks are the means around their 10% and 90% points. Its count includes its share of the bonds, so a formally empty shell has one too.", "Energies are from the Fermi level, and states are counted down to −12 eV, or −17 for Ge 4s, Ge 4p, Bi 6s and Bi 6p. A shell may have gaps between its marks, so its centre is a mean and needn't be a level. Weight in a distant band can pull a mark far out, and the centre too.", "Densities of states are of both spins, and are converged to about 5%, except beside narrow peaks and in dips. Those at the Fermi level are averaged over about 0.1 eV, so beside a steep edge they take in its tail.", "The rest of the states lies in shells that aren't named, such as most elements' outer s, or in no orbital, as between the atoms. Most metals' empty p shells aren't projected on, so their neighbours' counts and shares take in part of that weight.", "These states are calculated without spin–orbit coupling, which would split Au 5d and Bi 6p."], "structure": {"cell": {"a": 4.094, "c": 8.586}, "sites": [["Au", "1a", 0, 0, 0], ["Au", "4i", 0, 0.5, 0.2451], ["Ge", "1c", 0.5, 0.5, 0], ["Bi", "1b", 0, 0, 0.5]], "relaxed_in": "r²SCAN", "starting_structure": "a calculated one from the Alexandria database"}, "values": {"filled_shells": {"Au 5d": {"electrons_per_atom": 9.7, "centre_eV": -4.48, "lower_mark_eV": -6.2, "upper_mark_eV": -2.8}, "Ge 4s": {"electrons_per_atom": 1.8, "centre_eV": -7.96, "lower_mark_eV": -10.6, "upper_mark_eV": -1.7}, "Ge 4p": {"electrons_per_atom": 2.8, "centre_eV": -4.17, "lower_mark_eV": -7.2, "upper_mark_eV": -0.5}, "Bi 6s": {"electrons_per_atom": 1.9, "centre_eV": -11.07, "lower_mark_eV": -12.2, "upper_mark_eV": -3.7}, "Bi 6p": {"electrons_per_atom": 3.3, "centre_eV": -3.46, "lower_mark_eV": -6.6, "upper_mark_eV": -0.4}}, "states_at_the_fermi_level_per_eV_per_atom": 0.43, "mean_states_per_eV_per_atom_in_ranges_from_the_fermi_level": {"−1.5 to 0 eV": 0.39, "−0.3 to 0 eV": 0.41, "0 to 0.3 eV": 0.41, "0 to 1.5 eV": 0.34}, "shares_at_the_fermi_level_percent": {"Bi 6p": 26, "Au 5d": 22, "Ge 4p": 22, "Ge 4s": 3, "Bi 6s": 1, "the rest": 26}, "states_at_the_fermi_level_per_eV_per_atom_of_its_element": {"Au 5d": 0.13, "Ge 4s": 0.09, "Ge 4p": 0.66, "Bi 6s": 0.024, "Bi 6p": 0.77}}, "ground_state": {"method": "r²SCAN", "program": "our DFT code", "energy_above_hull_meV_per_atom": 147, "magnetic_order": "none"}, "notes_on_the_results": {"notes": ["Within 1.5 eV of the Fermi level the density of states, per eV and atom and averaged over about 0.1 eV, is highest (0.44) at −0.95 eV. Within 1.5 eV of the Fermi level it is lowest (0.29) at +1.05 eV."]}, "run_times": {"this_property": ["Our DFT code, r²SCAN single point with density of states (7 atoms, 324 k-points, 2,048-point k-mesh for the density of states): 37 s on 4 vCPUs (AMD EPYC)."]}}